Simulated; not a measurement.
{"guest": "Sb", "face": "RuAl(100)", "about": "Sb in place of Ru, from the face inwards. That bears on whether it gathers at the face of a growing film of RuAl, or is buried in it. The face was cut from the crystal with a = 2.99 Å, with Al outermost.", "method": "Plane-wave PAW DFT in VASP 6.6.1, with its usual datasets at 450 eV. rev-vdW-DF2 made the structures, from the proposals of the learned potential PET-MAD. RPBE, BEEF-vdW and r²SCAN+rVV10 are single points on those, with all lengths scaled to each one's own lattice. The face is an ideal one, in a small cell with no other defect, and energies are electronic unless they say otherwise. The slab is Al40Ru32, 11.8 Å thick with its lowest 24 atoms held, in a cell of 0.72 nm² by 25.5 Å. Its k-mesh is 3×3 for structures and 4×4 shifted for energies, which are extrapolated from a Gaussian smearing of 0.2 eV, and have a dipole correction. The slab's runs have no spin, and each state was tested for a magnet from one start in rev-vdW-DF2. Against rev-vdW-DF2's, lengths are +1.0% in RPBE, +0.6% in BEEF-vdW, -0.4% in r²SCAN+rVV10. The guest is counted from SbH3 less 3/2 H2, in the gas, and the atom that it replaces from solid Ru, which needn't be in equilibrium with this compound.", "search": "One Ru atom was replaced in each of 2 of its planes. At each site, PET-MAD relaxed 32 starts up to 1.5 Å off the site, and DFT the lowest one or two that stayed within 2.4 Å of it and left the other atoms on theirs. Any structure in which whole planes of the film had slid was set aside, even if lower, since these values are for the unfaulted film. The guest may be lower between the atoms, on top of the face, or where a neighbour has filled the site, none of which is sought here, and nor is any barrier.", "known_errors": ["Our check against measurements, mostly quoted ones, had only lone atoms in pure metals, with no halogen and only two on a lattice site. It added the interstitials' zero-point energies. For the deepest H's energy against the enthalpy of solution in the bulk, in 14 cases (H), rev-vdW-DF2 was off by a mean 0.11 eV (24% of their mean size), and by 21% in the changes between them, which met our mark. The first figure is 42% in RPBE, 52% in BEEF-vdW and 23% in r²SCAN+rVV10. For the face's state against the deepest, beside the enthalpy of segregation, in 15 cases (C, S, Si and H), rev-vdW-DF2 was off by a mean 0.29 eV (23% of their mean size), and by 56% in the changes between them, which missed our mark. The first figure is 25% in RPBE, 25% in BEEF-vdW and 30% in r²SCAN+rVV10. Those on a lattice site were off by 0.70 eV (50%) and 0.75 eV (79%), against measurements that we had marked beforehand as weak.", "In random samples, the differences between a case's states and tops moved by a mean 0.01 eV (1% of their mean size) and at most 0.10 eV, in 174 cases, with two more k-points each way in rev-vdW-DF2. Lone atoms' formation energies then moved by a mean 0.01 eV (1% of their mean size) and at most 0.14 eV, in 171 cases. The Bader charges' grid wasn't tested.", "Our DFT code, a second code with its own datasets, differed on the energies between states and tops by a mean 0.02 eV (1% of their mean size) and at most 0.14 eV, in 122 cases, and in r²SCAN+rVV10 by a mean 0.02 eV (1% of their mean size) and at most 0.15 eV, in 122 cases. It didn't repeat the formation energies.", "On lattice sites, a larger slab moved those differences in rev-vdW-DF2 by a mean 0.11 eV (13% of their mean size) and at most 0.53 eV, in 18 cases, and the formation energies by a mean 0.09 eV (5% of their mean size) and at most 0.59 eV, in 20 cases.", "Between the atoms, a larger slab moved those differences in rev-vdW-DF2 by a mean 0.08 eV (4% of their mean size) and at most 0.37 eV, in 9 cases, and the formation energies by a mean 0.05 eV (4% of their mean size) and at most 0.20 eV, in 9 cases.", "With three times the starts, on the same potential, 1 of 119 states and 1 of 15 tops were new or over 0.05 eV lower."], "sites": [{"site_under_the_outermost_atoms_Å": 1.3, "the_guest_lies": "in the site", "formation_energy_eV": {"rev-vdW-DF2": 1.27, "RPBE": 1.86, "BEEF-vdW": 1.56, "r²SCAN+rVV10": 1.59, "range": "0.59 eV, 38% of their mean size", "signs": "agree"}, "energy_over_that_at_4.3_Å_eV": {"rev-vdW-DF2": 1.13, "RPBE": 1.2, "BEEF-vdW": 1.23, "r²SCAN+rVV10": 1.44, "range": "0.31 eV, 25% of their mean size", "signs": "agree"}, "in_rev-vdW-DF2": {"move_off_the_site_Å": 0.18, "height_over_the_clean_face's_outermost_atoms_Å": -1.43, "nearest_neighbours_Å": {"Ru": [2.73, 2.87, 2.87, 2.87, 2.87], "Al": [2.75, 2.75, 2.75, 2.75, 2.86, 2.86, 2.86, 2.86]}, "bader_charge_e": -0.64, "largest_move_of_a_film_atom_Å": 0.36, "it_and_its_neighbours_Å": "Sb 0.00 0.00 -1.43; Ru 0.00 0.00 -4.17; Al 0.00 2.31 -2.92; Al -2.31 0.00 -2.92; Al 2.31 0.00 -2.92; Al 0.00 -2.31 -2.92; Al 0.00 -2.26 0.33; Al 0.00 2.26 0.33; Al 2.26 0.00 0.33; Al -2.26 0.00 0.33; Ru 2.02 2.02 -1.17; Ru -2.02 2.02 -1.17; Ru -2.02 -2.02 -1.17; Ru 2.02 -2.02 -1.17"}}, {"site_under_the_outermost_atoms_Å": 4.3, "the_guest_lies": "in the site", "formation_energy_eV": {"rev-vdW-DF2": 0.14, "RPBE": 0.65, "BEEF-vdW": 0.33, "r²SCAN+rVV10": 0.14, "range": "0.51 eV, 162% of their mean size", "signs": "agree"}, "in_rev-vdW-DF2": {"move_off_the_site_Å": 0.02, "height_over_the_clean_face's_outermost_atoms_Å": -4.28, "nearest_neighbours_Å": {"Al": [2.79, 2.79, 2.79, 2.79, 2.82, 2.82, 2.82, 2.82], "Ru": [2.89, 2.89, 2.89, 2.89, 2.9, 2.93]}, "bader_charge_e": -0.58, "largest_move_of_a_film_atom_Å": 0.25, "it_and_its_neighbours_Å": "Sb 0.00 0.00 -4.28; Al 0.00 2.28 -5.88; Al 2.28 0.00 -5.88; Al -2.28 0.00 -5.88; Al 0.00 -2.28 -5.88; Al 0.00 -2.30 -2.64; Al 2.30 0.00 -2.64; Al -2.30 0.00 -2.64; Al 0.00 2.30 -2.64; Ru 2.04 2.04 -4.24; Ru 2.04 -2.05 -4.24; Ru -2.05 -2.05 -4.24; Ru -2.05 2.05 -4.24; Ru 0.00 0.00 -7.18; Ru 0.00 0.00 -1.35"}}], "doubts": ["Some of these results are doubtful; see the notes after them."], "notes_on_the_results": {"doubts": ["The state at 1.3 Å isn't the lowest that was found. A structure with the guest over 2.4 Å from the site lies 2.05 eV lower, in rev-vdW-DF2 on the structures' mesh, and such structures weren't sought for themselves."]}, "run_times": ["rev-vdW-DF2 single points on a crystal at several volumes in VASP, 2 runs (2 atoms): 370 to 379 s each on 16 vCPUs (AMD EPYC).", "RPBE single points on a crystal at several volumes in VASP, 2 runs (2 atoms): 29 to 45 s each on 16 vCPUs (AMD EPYC).", "BEEF-vdW single points on a crystal at several volumes in VASP, 2 runs (2 atoms): 378 to 384 s each on 16 vCPUs (AMD EPYC).", "r²SCAN+rVV10 single points on a crystal at several volumes in VASP, 2 runs (2 atoms): 96 to 132 s each on 16 vCPUs (AMD EPYC).", "a search with the learned potential PET-MAD, 3 runs (72 atoms): 42 to 76 s each on 16 vCPUs (AMD EPYC).", "rev-vdW-DF2 relaxation of a slab in VASP, with the learned potential PET-MAD choosing the steps, 5 runs (72 atoms): 818 to 1,344 s each on 16 vCPUs (AMD EPYC, Intel Xeon).", "rev-vdW-DF2 single point on a slab in VASP, with Bader's charges by critic2, 3 runs (72 atoms): 539 to 855 s each on 16 vCPUs (AMD EPYC, Intel Xeon).", "RPBE, BEEF-vdW and r²SCAN+rVV10 single points on a slab in VASP, 3 runs (72 atoms): 2,734 to 3,179 s each on 16 vCPUs (AMD EPYC, Intel Xeon).", "rev-vdW-DF2 test for spin in VASP, 3 runs (72 atoms): 2,073 to 2,560 s each on 16 vCPUs (AMD EPYC, Intel Xeon).", "rev-vdW-DF2 relaxation of a molecule, and its single points in four functionals, in VASP, 2 runs (2 to 4 atoms): 132 to 213 s each on 16 vCPUs (AMD EPYC)."]}